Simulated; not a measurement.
{"step": "SiF2CH3* → SiFCH3* + F*", "face": "HfSi(210)", "about": "Part of a network of reactions for the thermal atomic layer deposition of HfSi on itself. The slab was cut from the crystal at rev-vdW-DF2's lattice (a = 6.878, b = 3.778, c = 5.234 Å), and is 6.0 Å thick, with its lowest 42% of atoms held and Si outermost. In rev-vdW-DF2 it had the lowest surface energy of 39 endings of 9 low-index faces that aren't polar, each in its smallest cell, at chemical potentials midway between those of the film's equilibria with its two neighbouring solids. In rev-vdW-DF2's tests of this slab with Cl, CO and an adatom, a finer k-mesh than the energies' moved an energy of adsorption by up to 0.004 eV (0.2%), a wider cell (where the site was the same) by 0.009 eV (0.5%), and more held layers by 0.07 eV (4.1%), where the percentages are of those energies' mean size.", "method": "Plane-wave PAW DFT in our DFT code. rev-vdW-DF2 made the structures and vibrations, from starts that learned potentials proposed, and r²SCAN+rVV10, optB88-vdW and RPBE are single points on those structures. optB88-vdW is close kin to rev-vdW-DF2, so their agreement shows little, and RPBE has no dispersion, so it binds large fragments too weakly. A star marks what is adsorbed. Each fragment is alone in its cell on a clean face, where a film that grows is crowded and rough. Energies are electronic, with no zero-point energy unless they say so. The slab is Hf24Si24, with its lowest 20 atoms held, in a cell of 1.07 nm² by 22.5 Å, with a dipole correction. Its k-mesh is 2×2 shifted for structures and 3×3 for energies, which are extrapolated from a Gaussian smearing of 0.2 eV. Each energy had a search for lower electronic states. rev-vdW-DF2's also tested for a magnet, and the other methods have spin only where it found one. Wavenumbers are with the slab held still, so by the reduced mass the stretch of a bond to one of its atoms is too low, by up to about half where that atom is much the lighter. Reactants and products are each at their lowest found, and apart, from runs that aren't among those timed here. Atoms count as bonded within 1.22 times the sum of their covalent radii plus 0.1 Å, and hollows of different stacking aren't told apart.", "search": "The learned potential PET-MAD began 18 scans and 40 guesses with the bonds half made, and refined the lowest, which it also tried at 24 other places. Another learned potential climbed from 32 copies of the lowest tops. DFT tried 3 of the lowest paths, and a lower one may exist. Moves between sites and conformers are taken to be faster than the step. One calculator jumped between all these structures, which is the likely cause of any warning on its trajectory's energy.", "known_errors": ["Against 15 barriers of small molecules on Ru, Rh, Ir and NiAl, derived from measurements (three are those of functionals that match molecular beams, one of them RPBE), the mean absolute error was 0.41 eV (46% of the mean size) in rev-vdW-DF2, 0.50 (55%) in r²SCAN+rVV10, 0.35 (39%) in optB88-vdW and 0.16 (18%) in RPBE. On average rev-vdW-DF2 put the 7 from the gas 0.56 eV (77%) too low, the 5 splittings on the surface 0.29 eV (31%) too low and the 3 recombinations 0.28 eV (22%) too high. In rev-vdW-DF2, 29 differences between them of over 0.2 eV (0.87 on average) were 58% off, and 86% had the right sign. So rev-vdW-DF2 missed our pass mark (0.2 eV and 25%, with differences under 50% off and 85% right in sign). RPBE met it. Trends between faces are barely tested. No measured case had a halogen, a precursor or a large ligand, or was on Mo or a silicide.", "A random 162 steps were searched again on PET-MAD alone, about three times as hard and from another seed. In rev-vdW-DF2 its top was over 0.1 eV lower (about 14% of a typical barrier) in 24, and that much higher in 11. Only 10 of the lower ones were converged saddles that lead to the products, and those were at most 0.5 eV lower.", "As a test of the program alone, VASP made r²SCAN+rVV10 single points on the same structures for 1099 steps of smaller fragments without spin. Its barriers differed from our DFT code's by a mean 0.004 eV (0.6% of their mean size), and by at most 0.03."], "outcome": "The top is a saddle that was converged on DFT's forces, with a negative curvature along its mode. DFT relaxations from its two sides gave the structures before and after it. Those could stop at 0.05 eV/Å, so either may be a shelf and no true minimum.", "top_above_the_reactants_eV": {"rev-vdW-DF2": 0.21, "r²SCAN+rVV10": 0.3, "optB88-vdW": 0.2, "RPBE": 0.19, "range": "0.11 eV, 49% of their mean size (0.10 eV without RPBE)"}, "reaction_energy_eV": {"rev-vdW-DF2": -0.17, "r²SCAN+rVV10": -0.12, "optB88-vdW": -0.17, "RPBE": -0.28, "range": "0.16 eV, 86% of their mean size (0.05 eV without RPBE)", "signs": "agree"}, "rates": {"about": "By transition-state theory, at kT/h over the highest in free energy of the top and the two sides, with no tunnelling, diffusion or count of equivalent paths. Where two fragments meet, a constant is per site, and is to be multiplied by both coverages. The adsorbate's atoms vibrate harmonically on a rigid slab, with imaginary modes and those under 50 cm⁻¹ raised to that, which understates the entropy of what is loosely bound.", "°C": [200, 300, 400], "forward": {"rev-vdW-DF2_zero_point_change_to_the_top_eV": -0.02, "rev-vdW-DF2_prefactor_over_the_top_at_300_°C_per_s": "6.3e+12", "log10_rate_constant_per_s": {"rev-vdW-DF2": [10.8, 11.2, 11.4], "r²SCAN+rVV10": [9.8, 10.4, 10.8], "optB88-vdW": [10.8, 11.2, 11.5], "RPBE": [11.0, 11.4, 11.6], "range": [1.2, 1.0, 0.8], "range_without_RPBE": [1.0, 0.8, 0.7]}}, "backward": {"rev-vdW-DF2_zero_point_change_to_the_top_eV": -0.01, "rev-vdW-DF2_prefactor_over_the_top_at_300_°C_per_s": "3.3e+12", "log10_rate_constant_per_s": {"rev-vdW-DF2": [8.6, 9.3, 9.8], "r²SCAN+rVV10": [8.1, 8.9, 9.5], "optB88-vdW": [8.6, 9.3, 9.8], "RPBE": [7.6, 8.5, 9.1], "range": [1.0, 0.8, 0.7], "range_without_RPBE": [0.5, 0.4, 0.3]}}}, "in_rev-vdW-DF2": {"apart": {"SiF2CH3*": "Si to 2 Hf; F to 1 Hf (×2)", "SiFCH3*": "Si to 2 Hf and 1 Si; F to 1 Hf", "F*": "F to 1 Hf"}, "along_the_path": {"before": {"eV_against_the_top_on_the_structures_mesh": -0.21, "parting_Si5–F6_Å": 1.76, "bonded": "Si to 2 Hf; F to 1 Hf (×2)"}, "top": {"eV_against_the_top_on_the_structures_mesh": 0.0, "parting_Si5–F6_Å": 2.37, "bonded": "Si to 2 Hf; F to 1 Hf (×2)"}, "after": {"eV_against_the_top_on_the_structures_mesh": -0.26, "parting_Si5–F6_Å": 3.92, "bonded": "Si to 2 Hf and 1 Si; F to 1 Hf (×2)"}}, "at_the_top": {"bonds_to_the_slab_Å": {"Si5–Hf(s)": [2.57, 3.33], "F6–Hf(s)": [2.02], "F7–Hf(s)": [2.43]}, "own_bonds_Å": {"C1–H2": 1.1, "C1–H3": 1.1, "C1–H4": 1.1, "C1–Si5": 1.87, "Si5–F7": 1.73}, "bader_charge_e": -0.87, "bader_charges_e": {"C1": -0.72, "H2": 0.03, "H3": 0.04, "H4": 0.03, "Si5": 1.38, "F6": -0.75, "F7": -0.88}, "work_function_eV": {"clean": 4.4, "with_it": 4.32}, "d_band_centre_of_the_bonded_atoms_when_clean_eV": 1.4, "largest_move_of_a_slab_atom_Å": 0.34, "wavenumbers_cm-1": "145i 76 83 121 138 149 180 194 219 317 454 556 686 725 768 1218 1388 1396 2942 3024 3041", "structure_Å": "C1 0.00 0.00 3.35; H2 0.90 -0.50 3.73; H3 -0.86 -0.29 3.97; H4 0.14 1.09 3.40; Si5 -0.27 -0.51 1.57; F6 -2.34 0.61 1.78; F7 -0.66 -2.17 1.83; Hf(s) 0.36 -0.02 -0.88; Hf(s) -0.29 -3.28 -0.30; Hf(s) -2.61 1.25 -0.12"}}, "run_times": ["a search for a fragment's poses with the learned potential PET-MAD (55 atoms): 354 s on 16 vCPUs (Intel Xeon).", "a search for a step's saddles with the learned potential PET-MAD (55 atoms): 183 s on 16 vCPUs (AMD EPYC).", "rev-vdW-DF2 search for a saddle and its ends in our DFT code, with the learned potential PET-MAD choosing the steps (55 atoms): 685 s on 16 vCPUs (Intel Xeon).", "rev-vdW-DF2 relaxation of a slab in our DFT code (48 atoms): 69 s on 16 vCPUs (Intel Xeon).", "rev-vdW-DF2 single point on a slab in our DFT code, with a search for lower electronic states, 3 runs (48 to 55 atoms): 25 to 273 s each on 16 vCPUs (AMD EPYC, Intel Xeon).", "r²SCAN+rVV10 single point on a slab in our DFT code, with a search for lower electronic states, 2 runs (48 to 55 atoms): 90 to 142 s each on 16 vCPUs (AMD EPYC).", "optB88-vdW single point on a slab in our DFT code, with a search for lower electronic states, 2 runs (48 to 55 atoms): 50 to 69 s each on 16 vCPUs (AMD EPYC, Intel Xeon).", "RPBE single point on a slab in our DFT code, with a search for lower electronic states, 2 runs (48 to 55 atoms): 24 to 49 s each on 16 vCPUs (AMD EPYC).", "searches for saddles and their ends with a learned potential, and not DFT (55 atoms): 19 s on one shared H100.", "rev-vdW-DF2 force constants of an adsorbate by finite differences in our DFT code, 2 runs (55 atoms): 275 to 474 s each on 16 vCPUs (Intel Xeon)."]}